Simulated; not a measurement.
{"formula": "Cs2TlCrF6", "space_group": "Fm-3m", "property": "magnetic ground state among collinear orders", "method": {"name": "r²SCAN+U (U = 1 eV on Cr)", "program": "dft", "known_error": "On oxides and halides with a U in our tests, it told rightly whether a magnet has a net moment or is an antiferromagnet in 158 of 184, missed measured ordered moments by 0.3 μB on average, and gave an order to 10 of 11 that really have none. Its competing phases and elements may have used any of our builds. Put on one zero, their energies agreed within 0.13 meV per atom in nine of ten, but about one magnetic run in fifty ended in another state."}, "notes": ["The moments are spins alone, and a site's is that within a sphere whose radius is about 0.4 of its atom's shortest bond.", "The values with spin–orbit coupling rest on a further run, with no atom moved and the spins started along c. All the others leave it out.", "In our tests on five chlorides and bromides, the gap in r²SCAN with a U was up to 1.5 eV too narrow. We have tested no fluoride, whose gap may be several eV too narrow.", "With spin–orbit coupling a gap in r²SCAN+U is usually too narrow, so it needn't be nearer the real one than the gap without."], "caution": "Some of these results are doubtful; see the notes after them.", "values": {"magnetic_order": "antiferromagnetic", "kind_of_order_is_decided_in_this_method": false, "net_moment_μB_per_formula_unit": 0.0, "site_moments_μB": {"Cr": [2.42, -2.42]}, "with_spin_orbit": {"sizes_of_spin_moments_μB": {"Cr": 2.42}}, "without_it_on_the_same_k_points": {"sizes_of_spin_moments_μB": {"Cr": 2.42}}, "list_of_orders": [{"order": "the ground state's order (spins opposed in half of the Cr–Cr pairs at 6.49 Å)", "energy_meV_per_magnetic_atom": -0.3}, {"order": "spins opposed in 2/3 of the Cr–Cr pairs at 6.49 Å", "energy_meV_per_magnetic_atom": -0.1}, {"order": "parallel spins", "energy_meV_per_magnetic_atom": 0}, {"order": "no moments", "energy_meV_per_magnetic_atom": 3895}]}, "structure": {"cell": {"a": 9.172}, "sites": [["Cs", "8c", 0.25, 0.25, 0.25], ["Tl", "4a", 0, 0, 0], ["Cr", "4b", 0.5, 0.5, 0.5], ["F", "24e", 0.2905, 0, 0]], "relaxed_in": "r²SCAN+U (U = 1 eV on Cr)", "starting_structure": "a calculated one from the Materials Project"}, "ground_state": {"method": "r²SCAN+U", "program": "dft", "energy_above_hull_meV_per_atom": 0}, "notes_on_the_results": {"notes": ["By their coarse meshes of k-points, the list's energies can be several meV off.", "The lowest orders that were compared lie within 1 meV per magnetic atom of each other, so in this method the crystal would order only below about 10 K, if at all, unless other pairs of spins couple more strongly.", "The magnetic order is undecided, since the lowest states are too close to rank with confidence. One of them has a net moment of 3.0 μB per formula unit, and the values are for another. Spins are opposed in half of the Cr–Cr pairs at 6.49 Å and in all at 9.17 Å. The spins form alternating (111) layers, 5.3 Å apart. With its spins parallel, the net moment is 3.00 μB per formula unit, which counts the spin outside the spheres too.", "This is the lowest state found from four collinear starts. The list's distances and energies, per Cr, are from rougher runs with fewer k-points, on the structure relaxed from parallel spins. With the full k-points, and relaxed only where that promised a gain, this state lies 0.3 meV per Cr below parallel spins. Relaxing this order promised next to no gain, so its structure is the one to which the parallel start relaxed. The gap depends on the order: in r²SCAN+U and on the same k-points, another state, with a net moment of 3.0 μB per formula unit, has a gap that is 0.17 eV narrower. In the list, the state at +3895 is a metal."]}}